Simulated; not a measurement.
{"formula": "Sn3GeBr8", "space_group": "R-3m", "property": "relaxed structure and formation energy", "method": {"name": "r²SCAN+rVV10", "program": "our DFT code", "known_error": "On layered crystals in our tests, it missed measured formation enthalpies by 0.08 eV per atom and volumes by 1.9% on average. Its competing phases and elements may have used any of our builds. Put on one zero, their energies agreed within 0.13 meV per atom in nine of ten, but about one magnetic run in fifty ended in another state."}, "notes": ["A learned potential took the relaxation's first steps, and DFT finished it. No distortion of lower symmetry was looked for, except any that an order of spins or orbitals brings, so the crystal may be unstable against one.", "The values with spin–orbit coupling rest on a further run, with no atom moved. All the others leave it out. In our tests on six compounds, our DFT code and VASP differed by 0.01 eV per atom on average in the coupling's effect on the formation energy.", "The hull is built from a list of measured and predicted phases of these elements, in the same method. Most of those were relaxed by a learned potential and then loosely by DFT, which in a few left the potential's cell as it was.", "A label such as Br1 counts that element's sites, in the structure's order.", "Our list of phases has no other structure of this formula, so none was compared.", "The gap of a halide in r²SCAN+rVV10 is typically 25 to 35% too narrow, by our tests."], "structure": {"cell": {"a": 8.463, "c": 19.041}, "sites": [["Sn", "9d", 0.5, 0, 0.5], ["Ge", "3b", 0, 0, 0.5], ["Br", "6c", 0, 0, 0.2554], ["Br", "18h", 0.1582, 0.8418, 0.586]], "relaxed_in": "r²SCAN+rVV10", "before_relaxation": {"source": "a calculated one from the Alexandria database", "space_group": "R-3m", "cell": {"a": 8.61, "c": 21.035}, "sites": [["Sn", "9d", 0.5, 0, 0.5], ["Ge", "3b", 0, 0, 0.5], ["Br", "6c", 0, 0, 0.2474], ["Br", "18h", 0.1582, 0.8418, 0.5776]]}}, "values": {"formation_energy_eV_per_atom": -0.716, "energy_above_hull_meV_per_atom": 49, "cohesive_energy_eV_per_atom": 2.91, "band_gap_eV": 2.16, "gap_is_direct": false, "least_direct_gap_eV": 2.18, "density_g_per_cm3": 4.51, "volume_Å3_per_atom": 32.8, "magnetic_order": "none", "formation_energy_with_spin_orbit_eV_per_atom": -0.706, "band_gap_with_spin_orbit_eV": 2.12, "least_direct_gap_with_spin_orbit_eV": 2.12, "dimensions_of_bonding": 2, "is_polar": false, "nearest_neighbours_Å": {"Ge–Br": 2.84, "Sn–Br": 2.97}, "neighbours": {"Sn": "6 Br (2 at 2.97 and 4 at 2.99 Å) [SnBr₆ octahedron, angles 84 to 96°]", "Ge": "6 Br at 2.84 Å [GeBr₆ octahedron]", "Br1": "3 Sn at 2.97 Å", "Br2": "1 Ge at 2.84 Å and 2 Sn at 2.99 Å"}, "lowest_mixture_of_other_formulas": [{"formula": "SnBr2", "space_group": "Pnma", "share_of_atoms": 0.75, "formation_energy_eV_per_atom": -0.832, "structure_is_from": "the Materials Project"}, {"formula": "GeBr2", "space_group": "P2_1/c", "share_of_atoms": 0.25, "formation_energy_eV_per_atom": -0.563, "structure_is_from": "the Materials Project"}], "energy_above_that_mixture_meV_per_atom": 49}, "notes_on_the_results": {"notes": ["Through its 6 Br, Sn shares edges with 4 Sn and 2 Ge. Through its 6 Br, Ge shares edges with 6 Sn.", "The strongest bonds, judged by their lengths, form layers, and the shortest contact between those is Br–Br at 3.81 Å.", "The formation energy is relative to grey Sn, diamond Ge and solid Br₂.", "No moments survive from a start with parallel spins.", "The band gap is indirect, from the zone-boundary point k = (0, 0.5, 1) to the zone-boundary point k = (0, 0, 1.5). The least direct gap lies at the zone-boundary point k = (0, 0, 1.5). Here k is in the reciprocal axes of the conventional cell."]}, "run_times": {"relaxation_and_ground_state": ["The learned potential PET-MAD, first guess at the structure, which DFT may not use (12 atoms): 18 s on 4 vCPUs (AMD EPYC).", "Our DFT code, r²SCAN+rVV10 single point, 2 runs (12 atoms): 10 s (16 k-points) and 11 s (3×3×3 k-mesh, spin-polarised) on 4 vCPUs (Intel Xeon).", "Our DFT code, r²SCAN+rVV10 relaxation (12 atoms, 3×3×3 k-mesh, 6 steps): 16 s on 4 vCPUs (Intel Xeon).", "Our DFT code, r²SCAN+rVV10 relaxation (12 atoms, 98 k-points, 2 steps): 6 s on 16 vCPUs (Intel Xeon).", "Our DFT code, r²SCAN+rVV10 single point with band energies (12 atoms, 3×3×3 k-mesh, bands at 36 k-points): 7 s on 16 vCPUs (Intel Xeon).", "Our DFT code, r²SCAN+rVV10 single point with band energies, 2 runs (12 atoms, 3×3×3 k-mesh): 9 s (bands at 25 k-points) and 16 s (bands at 19 k-points) on 4 vCPUs (Intel Xeon).", "Our DFT code, r²SCAN+rVV10+SOC single point with band energies (12 atoms, 16 k-points, bands at 9 k-points): 11 s on 16 vCPUs (Intel Xeon).", "Together these used 12 vCPU-minutes."]}}